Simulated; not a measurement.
{"formula": "Rb3Ag2CrBr9", "space_group": "P-3m1", "property": "band gap", "method": {"name": "HSE06, without phonons or spin–orbit coupling", "program": "dft", "known_error": "In our tests HSE06 and r²SCAN disagreed on which magnets are half-metals, as on Co₂MnSi and Co₂FeSi, and we have no test of one spin's gap against measurement."}, "notes": ["HSE06 exaggerates a metal's splitting of the spins, and can make a half-metal of one that really has no such gap, or no moments.", "The calculation keeps the crystal's symmetry, so it could miss a gap that needs orbitals or charges to order, or atoms to pair.", "The remaining notes are on the crystal's structure and ground state.", "r²SCAN+U+rVV10 can choose the wrong magnetic order, or give one to a crystal that really has none."], "caution": "The crystal's structure or ground state is in some doubt; see the notes after the results.", "values": {"band_gap_eV": 0.0, "gap_of_one_spin_eV": 1.6, "sizes_of_the_largest_moments_within_atomic_spheres_μB": {"Cr": 3.01, "Br": 0.15, "Ag": 0.13}}, "structure": {"cell": {"a": 7.492, "c": 9.243}, "sites": [["Rb", "1a", 0, 0, 0], ["Rb", "2d", "1/3", "2/3", 0.3292], ["Ag", "2d", "1/3", "2/3", 0.8326], ["Cr", "1b", 0, 0, 0.5], ["Br", "3e", 0.5, 0, 0], ["Br", "6i", 0.1594, 0.8406, 0.6574]], "relaxed_in": "r²SCAN+U+rVV10 (U = 1 eV on Cr)", "starting_structure": "a calculated one from the Alexandria database"}, "ground_state": {"method": "r²SCAN+U+rVV10", "program": "dft", "energy_above_hull_meV_per_atom": 25, "band_gap_eV": 0.0, "magnetic_order": "ferromagnetic"}, "notes_on_the_results": {"notes": ["It is a half-metal in HSE06: the majority spin has a gap of 1.60 eV, with the Fermi level about 0.4 eV above the gap's lower edge.", "In r²SCAN+U+rVV10 it isn't a half-metal.", "The remaining notes are on the crystal's structure and ground state.", "The Cr ions lie on a symmetry axis and, by a rough count from the net moment, may have their d level partly filled. Uniform strains that split it led to no clearly lower state, but no run started from a Jahn–Teller distortion that alternates from ion to ion. So r²SCAN+U+rVV10 could have missed a gap that needs such a distortion, or an order of the orbitals or charges.", "The ground state's Fermi level lies about 0.2 eV below a gap of about 0.6 eV, with 1 hole between them for every 15 atoms.", "The crystal comes out as a metal with its U, which suits insulators: a U favours moments, and an order of charges or orbitals that would open a gap can be missed."]}, "run_times": {"this_property": ["HSE06 single point with band energies (15 atoms, 36 k-points, bands at 5 k-points, spin-polarised): 2.1 min on 16 vCPUs (Intel Xeon).", "HSE06 single point with band energies (15 atoms, 36 k-points, bands at 5 k-points, spin-polarised): 94 s on 32 vCPUs (Intel Xeon).", "PBEsol+U single point, 6 runs (15 atoms, 9 k-points, spin-polarised): 10 to 14 s each on 4 vCPUs (Intel Xeon), summing to 75 s.", "PBEsol+U search for the lowest filling of the orbitals (15 atoms, 9 k-points, spin-polarised, light settings): 10 s on 4 vCPUs (Intel Xeon).", "Together these used 89 vCPU-minutes."]}}